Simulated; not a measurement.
{"formula": "IrGe2", "space_group": "Pnnm", "property": "electric field gradients and quadrupole couplings", "method": {"name": "r²SCAN", "program": "dft", "known_error": "These runs use's own PAW data, which differ from the ground state's."}, "notes": ["The gradients are for atoms at rest. Vzz is the tensor's principal value of largest size. A coupling is the size of eQVzz/h, for the isotope's tabulated quadrupole moment Q (Stone, IAEA, INDC(NDS)-0833, 2021).", "Spin–orbit coupling is left out, which can move the gradients at and beside Ir. In our tests it moved some heavy elements' by next to nothing, and Bi's in Bi₂Se₃ by over half."], "caution": "Some of these results are doubtful; see the notes after them.", "structure": {"cell": {"a": 5.866, "b": 6.041, "c": 2.902}, "sites": [["Ir", "2a", 0, 0, 0], ["Ge", "4g", 0.1779, 0.3785, 0]], "relaxed_in": "r²SCAN", "starting_structure": "a calculated one from the Alexandria database"}, "values": {"sites": {"Ir": {"Vzz_1e21_V_per_m2": -14.1, "asymmetry": 0.72, "Vzz_axis": "along a", "isotope": "191Ir", "quadrupole_coupling_size_MHz": 279, "highest_NQR_line_MHz": 151}, "Ge": {"Vzz_1e21_V_per_m2": -13.7, "asymmetry": 0.05, "isotope": "73Ge", "quadrupole_coupling_size_MHz": 65.0, "highest_NQR_line_MHz": 10.8}}}, "ground_state": {"method": "r²SCAN", "program": "dft", "energy_above_hull_meV_per_atom": 37, "magnetic_order": "none"}, "notes_on_the_results": {"notes": ["By Löwdin's projections in the DFT code, Ir's d orbitals hold 8.07 electrons, and dxy + dx²−y² − (dxz + dyz)/2 − dz² is +0.05, with z along the axis of Vzz. These counts move charge from anions to cations, so they compare only between sites with like neighbours, and to about 0.03 electron. A positive imbalance makes Vzz more positive, but uneven p orbitals, which aren't counted, often outweigh it.", "The gradient at Ir is less sure than the known error says.", "At Ge, a coarser mesh of k-points may change the gradient by up to a quarter, or by 0.04 × 10²¹ V/m² where it is small."]}, "run_times": {"this_property": ["r²SCAN single point with electric field gradients (6 atoms, 3,780 k-points): 34 s on 4 vCPUs (Intel Xeon).", "r²SCAN single point with electric field gradients on a coarser k-mesh as a check (6 atoms, 1,792 k-points): 48 s on 4 vCPUs (Intel Xeon).", "r²SCAN single point (6 atoms, 882 k-points): 25 s on 4 vCPUs (AMD EPYC).", "Together these used 7.1 vCPU-minutes."]}}